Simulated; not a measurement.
{"formula": "Ba2ZnO3", "space_group": "C2/c", "property": "barrier to an ion's migration", "of": {"ion": "Zn", "charge": 2, "mechanism": "vacancy", "path": "the easiest"}, "method": {"name": "r²SCAN in a supercell, on paths from nudged elastic bands in the learned potential PET-MAD", "program": "The DFT code, with UPET 0.3.1 and ASE 3.30 for the paths", "known_error": "For doubly charged ions in crystals without moments we have compared only four barriers with measurements, which plain r²SCAN missed by 0.1 to 0.3 eV, three of them too low; the highest of those barriers is about 2.7 eV."}, "notes": ["The barrier is the least energy, above the lowest form of one isolated vacancy, at which the hops that were found join into an endless path. The energy to make the vacancy, its binding to other defects, and zero-point motion are left out.", "The supercell has 72 atoms and repeats every 10.5 Å, with the crystal's lattice held. The vacancy is made by removing Zn²⁺, against a uniform background charge, so no polaron goes with it.", "The potential's own values and the size corrections come from structures that the learned potential PET-MAD relaxed and DFT didn't. The potential was trained on r²SCAN, and has no notion of charge.", "Each energy has its own size correction, for the strain between the defect and its periodic copies, which the potential finds in a cell of 288 atoms. By a sum over point charges, the charge's interaction with its copies makes the barrier too high by about 0.6 eV divided by the static permittivity, which wasn't calculated.", "Fixed settings of the search for hops, unless a run says otherwise: BFGS relaxes the defect's forms to 0.015 eV/Å or for 150 steps, whichever comes first. A band starts with 5 to 9 images between its ends, and has springs of 1 eV/Å² and the improved tangent. FIRE moves it to 0.3 eV/Å or for 25 steps, and then, with its top image climbing and looser limits for the others, to 0.04 eV/Å or for 80 steps. A band that passes a resting place is split there. A top image that hasn't settled is then moved on its own, by BFGS. A hop is given up if its ends relax to other places, if over 0.12 eV/Å is left on its top image, or if an atom jumps over 2.2 Å between images. In a larger cell BFGS relaxes each form and saddle to 0.01 eV/Å or for 110 steps, with a saddle kept from moving along its band. Any band still running 120 minutes into the search is stopped, and so is any relaxation at 180 minutes.", "Fixed settings of DFT's correction of a hop: it takes up to 10 quasi-Newton steps, which start from the potential's force constants and move no atom over 0.2 Å. They end once the next is predicted to change the energy by under 0.02 eV, or 0.06 after the last that is allowed, and that change is added. A saddle whose first forces reach 0.15 eV/Å (rms) is also tested by a step off it, if any step is left.", "The remaining notes are on the crystal's structure and ground state.", "The gap in r²SCAN is typically 20 to 30% too narrow, by our tests."], "caution": "Some of these results are doubtful; see the notes after them.", "values": {"barrier_eV": 3.38, "path_crosses_the_crystal": "along a", "hops_calculated_in_DFT": [{"between": "two Zn sites", "length_Å": 3.94, "direction": "in the ac plane", "saddle_above_the_lowest_form_eV": 3.38}], "neighbours_of_the_moving_ion": {"at_the_limiting_saddle": "3 O at 1.81 to 1.97 Å", "nearest_other_atom_there": "Ba at 2.94 Å", "nearest_O_when_it_is_on_its_lattice_site": "4 at 1.98 Å"}, "size_correction_in_the_barrier_eV": 0.43, "by_the_learned_potential_alone": {"barrier_eV": 3.26, "energies_along_the_limiting_hop_without_size_correction_eV": [0.0, 0.34, 1.2, 2.52, 2.82, 2.45, 1.06, 0.33, 0.0], "limiting_hop_bows_by_Å": 0.6}}, "structure": {"cell": {"a": 5.849, "b": 11.374, "c": 12.585, "beta": 93.29}, "sites": [["Ba", "8f", 0.2336, 0.2051, 0.3474], ["Ba", "8f", 0.2409, 0.1037, 0.925], ["Zn", "8f", 0.2294, 0.4983, 0.8362], ["O", "4e", 0, 0.003, 0.25], ["O", "4e", 0, 0.4063, 0.25], ["O", "8f", 0.1818, 0.3297, 0.8669], ["O", "8f", 0.2271, 0.0985, 0.5352]], "relaxed_in": "r²SCAN", "starting_structure": "a measured one from the Crystallography Open Database"}, "ground_state": {"method": "r²SCAN", "program": "dft", "energy_above_hull_meV_per_atom": 0, "magnetic_order": "none"}, "notes_on_the_results": {"notes": ["The path also needs 1 other kind of hop, with a lower saddle, which this calculation left to the potential.", "On the potential's vacancy and saddle, r²SCAN found forces of 0.09 eV/Å (rms). Relaxing them in r²SCAN moved atoms by up to 0.10 Å. That took 1 step for the vacancy and 1 step for the saddle.", "Joining hops into one network in all three directions takes 4.12 eV, by a calculation that rests partly on structures which only the potential relaxed. The search tries no hop longer than 6.3 Å, and the 4.12 eV hop is nearly that long, so it may have missed a lower path.", "The potential's own barrier is rough, as any over 3 eV is, since a potential learns few cells that are so squeezed.", "In the supercell the potential has 2.82 eV for the saddle that limits its own easiest path, and on the same structures, with no atom moved, a second potential, PET-OMat, has 2.99 eV.", "The search follows a limited number of forms and hops, and can miss a lower path. Of 7 candidate hops, 5 were followed to a saddle."]}, "run_times": {"this_property": ["The learned potential PET-MAD, relaxations and nudged elastic bands for a vacancy's hops (71 atoms, at least 5 paths, minima and saddles relaxed again with 287 atoms): 20 min on 16 vCPUs (Intel Xeon).", "The learned potential PET-MAD, finite-difference Hessian to precondition DFT's steps, 2 runs (71 atoms): 68 to 71 s each on 4 vCPUs (AMD EPYC).", "r²SCAN single point, 4 runs (71 atoms, 1 k-point, charged cell): 16 to 17 s each on 4 vCPUs (AMD EPYC), summing to 66 s.", "Together these used 5.7 vCPU-hours."]}}